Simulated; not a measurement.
{"formula": "TaSe2", "space_group": "R-3m", "property": "lattice thermal conductivity", "of": {"temperature_K": 300}, "method": {"name": "the phonons' Boltzmann equation by relaxation times, with three-phonon and isotope scattering but none by electrons, and wave-like tunnelling between branches, on forces from r²SCAN+rVV10", "program": "The DFT code and phono3py 4.13, with our own scripts for the force constants", "known_error": "In our tests near 300 K, some in PBEsol, crystals that were too anharmonic for this method or had imaginary modes came out at 0.3 to 4 times the measured value."}, "notes": ["The supercells' electrons are smeared by 0.2 eV, which weakens any anomaly that comes from the Fermi surface.", "Wavevectors q are in the reciprocal axes of the conventional cell.", "The values leave out spin–orbit coupling."], "caution": "Some of these results are doubtful; see the notes after them.", "values": {"conductivity_W_per_m_K": null}, "structure": {"cell": {"a": 3.481, "c": 19.314}, "sites": [["Ta", "3a", 0, 0, 0], ["Se", "6c", 0, 0, 0.2486]], "relaxed_in": "r²SCAN+rVV10", "starting_structure": "a calculated one from the Materials Project"}, "ground_state": {"method": "r²SCAN+rVV10", "program": "dft", "energy_above_hull_meV_per_atom": 33, "magnetic_order": "none"}, "notes_on_the_results": {"notes": ["The conductivity isn't settled, since the fitted force constants give imaginary phonons, among them one of 52i cm⁻¹ at q = (1/4, 0, 1) (in the Brillouin zone of R-3m), moving the atoms mostly perpendicular to c, with 82% of its kinetic energy on Ta and 18% on Se. That may be the fit's error or a real instability.", "With the imaginary modes simply left out, phono3py gives 0.99 W/(m K) at 300 K, as a mean over directions, with principal values from 0.32 to 1.3. That is by relaxation times and tunnelling, and without four-phonon scattering. It may be far off, and counts as no value. In our test in DFT, five real crystals with modes of up to 110i cm⁻¹ came out at 0.3 to 1.9 times their measured conductivities.", "In r²SCAN+rVV10 the crystal has no gap, or one of under 0.1 eV. Heat that electrons carry, which is most of a good metal's, is left out, and so is their scattering of phonons. In our test, InAs, InSb and black phosphorus, whose calculated gaps are under 0.1 eV, came within 13% of their measured conductivities. Cu, TiC and θ-TaN came within 15% of the lattice's part in published calculations that have that scattering, but W was 4 times as high. Al was about 2 to 3.5 times as high as published even without it. TiN, HfN, TaC and NbC, which were checked for their high values, were 4 to 9 times as high as published lattice parts.", "A separate calculation of its harmonic spectrum, by frozen waves, found no imaginary mode at its own wavevectors.", "The remaining notes are on the crystal's structure and ground state.", "The crystal lies 33 meV per atom above another structure of this formula, a measured one (COD 2310532) in space group P6_3/mmc."]}, "run_times": {"this_property": ["Drawing of randomly displaced supercells: 1 s on 4 vCPUs (Intel Xeon).", "r²SCAN+rVV10 single point, 100 runs: from 11 s (18 atoms, 42 k-points) to 79 s (30 atoms, 90 k-points) on 16 vCPUs (AMD EPYC), summing to 40 min.", "phono3py, harmonic phonons, after a fit of force constants to given forces (3 atoms, 4,761 q-points): 5 s on 16 vCPUs (AMD EPYC).", "phono3py, phonon Boltzmann transport by relaxation times with three-phonon scattering, after a fit of force constants to given forces (3 atoms, 4,761 q-points): 2.5 min on 16 vCPUs (AMD EPYC).", "Together these used 11 vCPU-hours."]}}